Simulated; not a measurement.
{"formula": "KBr", "space_group": "Fm-3m", "property": "the elastic constants, and the bulk, shear and Young's moduli", "method": {"name": "small strains, starting from the crystal as relaxed in BEEF-vdW", "program": "VASP 6.6.1", "run_in": "BEEF-vdW", "as_run": ["VASP strained the relaxed crystal, in BEEF-vdW."], "in_general": "The cell is strained slightly along each independent direction, its atoms are relaxed, and the elastic constants are read from the stresses, in the ground state's own method and magnetic order. The moduli are Hill's means for a dense polycrystal at 0 K. They say how a perfect crystal gives at first, and nothing of when it yields or breaks. Our DFT code, VASP or ABINIT gives the forces and stresses, and our own scripts fit the constants to them. Outside our DFT code they also relax the atoms, and they correct VASP's stress for its cutoff."}, "notes": ["VASP strained the relaxed crystal, in BEEF-vdW."], "structure": {"cell": {"a": 6.766}, "sites": [["K", "4a", 0, 0, 0], ["Br", "4b", 0.5, 0.5, 0.5]], "relaxed_in": "BEEF-vdW", "starting_structure": "a measured one from the Crystallography Open Database"}, "values": {"bulk_modulus_in_GPa": 14, "shear_modulus_in_GPa": 8, "Young's_modulus_in_GPa": 20}, "notes_on_the_results": {"notes": ["Elastic constants in GPa (atoms relaxed under strains of about 1%): C₁₁ = 32.9, C₁₂ = 4.6, C₄₄ = 5.4.", "A polycrystal, by Hill's mean: bulk modulus 14.0 GPa, shear modulus 8.1 GPa, Young's modulus 20.3 GPa, Poisson's ratio 0.26."]}, "run_times": {"this_calculation": ["The learned potential PET-OMat, finite-difference Hessian to precondition DFT's relaxation, 2 runs (2 atoms): 1 s each on 4 vCPUs (AMD EPYC).", "VASP, BEEF-vdW relaxation in a fixed cell for the elastic constants, 2 runs (2 atoms, 6×6×6 k-mesh, 1 step): 15 to 24 s each on 16 vCPUs (AMD EPYC).", "Together these used 11 vCPU-minutes."]}}